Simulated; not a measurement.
{"formula": "SrGe4O9", "space_group": "P321", "property": "Pockels effect", "method": {"name": "r²SCAN perturbation theory for χ⁽²⁾, the Raman tensors, the Born charges and the vibrations at Γ, in a clamped cell at 0 K and at low optical frequency", "program": "The DFT code, with our own scripts for combining those by Veithen, Gonze and Ghosez's formula", "known_error": "In our tests on ten bulk crystals with gaps over 1.5 eV in r²SCAN, a main entry was typically 16% from the measured one and 0.6 to 1.3 times it, but three or four times off against films of AlN and GaN, and other entries were rougher."}, "notes": ["r is in Voigt's notation, with x along a and z along c. Symmetry gives the entries that aren't listed, and all change sign in the inverted crystal.", "Each largest value is over all polarisations of the light and directions of the field. The field's sense, which isn't given, is the one that makes r positive, and its parts' signs follow that.", "A field E changes the refractive index n by −n³rE/2.", "The remaining notes are on the crystal's structure and ground state.", "The gap in r²SCAN is typically 20 to 30% too narrow, by our tests."], "values": {"largest_r_pm_per_V": 0.67, "largest_n3r_pm_per_V": 3.83, "largest_n3r_over_the_permittivity_along_the_field_pm_per_V": 0.35, "of_the_largest_r": {"light_polarised": "at θ = 55° from z and φ = 30° from x", "field": "along b", "electrons_part_pm_per_V": 0.04, "ions_part_pm_per_V": 0.63, "clamped_permittivity_along_the_field": 10.9, "vibrations_that_give_most": [{"frequency_cm-1": 48, "part_pm_per_V": 0.26, "kinetic_energy": "89% on Sr"}, {"frequency_cm-1": 573, "part_pm_per_V": 0.21, "kinetic_energy": "69% on O and 31% on Ge"}]}, "r_pm_per_V": {"r41": 0.46, "r11": 0.35}, "electrons_parts_pm_per_V": {"r41": 0.0, "r11": 0.06}, "ions_parts_pm_per_V": {"r41": 0.46, "r11": 0.29}, "refractive_indices_for_light_polarised": {"across c": 1.792, "along c": 1.79}}, "structure": {"cell": {"a": 11.377, "c": 4.77}, "sites": [["Sr", "3e", 0.3273, 0, 0], ["Ge", "1a", 0, 0, 0], ["Ge", "2d", "1/3", "2/3", 0.1075], ["Ge", "3f", 0.8204, 0, 0.5], ["Ge", "6g", 0.1499, 0.6591, 0.6007], ["O", "3f", 0.5112, 0, 0.5], ["O", "6g", 0.0608, 0.1545, 0.237], ["O", "6g", 0.1102, 0.7851, 0.7056], ["O", "6g", 0.1799, 0.5776, 0.8785], ["O", "6g", 0.2498, 0.5105, 0.3285]], "relaxed_in": "r²SCAN", "starting_structure": "a measured one from the Crystallography Open Database"}, "ground_state": {"method": "r²SCAN", "program": "dft", "energy_above_hull_meV_per_atom": 0, "magnetic_order": "none"}, "notes_on_the_results": {"notes": ["The electrons' response keeps r²SCAN's own gap, which is about 4.1 eV on its k-mesh, though a mesh can miss the band edges. The cell is clamped, as above its acoustic resonances, so the part that a piezoelectric strain adds is left out.", "The product n³r is largest for about the same light and field as r.", "The ratio of n³r to the clamped permittivity along the field is largest for about the same light and field as r."]}, "run_times": {"this_property": ["r²SCAN DFPT Raman tensors and χ⁽²⁾ with their ground state (42 atoms, 16 k-points, 96-point k-mesh for the field's response in a reduced basis): 48 min on 32 vCPUs (AMD EPYC).", "r²SCAN DFPT Γ-point phonons, permittivity and Born charges with their ground state (42 atoms, 20 k-points, 96-point k-mesh for the field's response in a reduced basis): 26 min on 16 vCPUs (AMD EPYC).", "Together these used 32 vCPU-hours."]}}